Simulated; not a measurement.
{"material": "amorphous SiO₂/largely crystalline HfO₂ with an oxide layer of 50% Ag and 50% Dy", "family": "dipole layers between amorphous silica and largely crystalline hafnia", "design": {"dopant": "Ag", "codopant": "Dy", "share": 50}, "added_cations_1e14_per_cm2": {"Ag": 3.63, "Dy": 3.63}, "method": "Learned potentials made this structure. NEP89 quenched the two films, and PET-MAD relaxed them, and then, with every mass set to 25 u, melted the middle of the stack at 5000 K, held it at 3200 K for 4.5 ps, cooled it to 1400 K in 9 ps and then to 100 K, and relaxed it. r²SCAN in our DFT code at 500 eV (PAW, Γ point, dipole correction) then relaxed it for up to 12 steps, towards 0.12 eV/Å. Atoms tagged 0 stayed where the potentials put them, and those tagged 2 moved as one body. The undoped stacks' and crystalline oxides' values were calculated beforehand in our DFT code, with the same PAW files. A threshold shift is the vacuum step of a blank, which is the same stack with a layer of HfO₂, less this stack's. The learned potential is poor for open 4f shells, so it melted Y in place of Dy, and only the DFT relaxation tells the two apart. There Dy is trivalent, with its 4f electrons held in the core, so their levels are left out of the gap.", "check_against_measurements": "This method missed its check: for six elements, differences between mean shifts were 0.32 V off, where 0.25 was allowed and predicting no change gives 0.44. That supports a large change's direction, and not its size. The other quantities are unchecked. No measured shift was compared for Ag. Measured with Dy alone, in other stacks: about −0.25 V from a 1 nm cap, of which an unknown share reached the interface (Van Elshocht et al., Journal of Vacuum Science and Technology B 27, 209, 2009).", "limits": "There is no silicon channel, gate metal or fixed charge, and the layer was put at the interface by hand. The potentials have no explicit long-range electrostatics. PET-MAD's energies favour large dipoles more than r²SCAN's do, so it probably exaggerates differences between layers. The slab's free faces can set its gap. The melt's height is fixed by an assumed volume for each oxide, which the added thickness mostly repeats.", "note": "This is one small glass. Its step scatters from glass to glass by 0.6 to 1.2 V, depending on the layer, so only the mean of many is a prediction. A state's shares are as our DFT code divides it among the atoms, and another division would give other shares.", "caution": "Some of these results are doubtful; see the notes after them.", "zero_of_the_shifts": "The blank only adds HfO₂ to HfO₂, which should shift nothing, yet its vacuum step lies 0.26 ± 0.05 V from that of the stack with no layer, for an unknown cause. So the zero of these shifts is unsure by about that much, and those from the blank were mostly more negative than the measured ones.", "threshold_shift_of_all_cells_V": {"mean": -0.834, "standard_error": 0.084, "cells": 120, "mean_from_the_stack_with_no_layer": -0.566}, "r2SCAN": {"vacuum_step_hafnia_less_silica_eV": 0.056, "slab_gap_eV": 2.924, "highest_filled_state_shares": {"O": 0.51, "Si": 0.01, "Hf": 0.01, "Ag": 0.46, "Dy": 0.01}, "lowest_empty_state_shares": {"O": 0.46, "Si": 0.07, "Hf": 0.0, "Ag": 0.47, "Dy": 0.01}, "threshold_shift_V": -1.332, "largest_force_left_eV_per_angstrom": 0.113, "dopants": {"Ag": {"effective_coordination_number": 3.15, "oxygen_bond_angstrom": 2.283, "share_of_its_oxygens_on_Si": 0.77, "share_of_its_oxygens_on_Hf": 0.46}, "Dy": {"effective_coordination_number": 5.45, "oxygen_bond_angstrom": 2.277, "share_of_its_oxygens_on_Si": 0.37, "share_of_its_oxygens_on_Hf": 0.84}}, "Si_O_Si_bridges": 41, "oxygens_on_one_Si": 14, "O_O_bonds": 0}, "structure_from_the_learned_potentials": {"cell_angstrom": [10.5, 10.5, 29.0], "elements": "O O O O O O Si O Si Si Si O O O O O Si Si Si O O O O O O Si Si Si O O O Si O O O O Si O O O O Si O O O O Si Si O O Si Si O O Si O O O O O Si Si Si Si O O O Si O O O Si O O Hf O O Hf Hf Hf O O O Hf O O O O Hf O O O Hf O O Hf O O O O Hf O Hf O O Hf O O O O O O Hf Hf Hf O Hf Hf O O O Hf Hf O Hf O O O Hf O Hf O O O O O O O O Hf Hf O O Hf Ag Dy Ag O O O Dy O O Dy O Dy Ag Ag O O", "tags": "0100011001001011101011011001110111101000011011110111000011000001101010102222111211211221221221212221112212222111221111111222111212112121212222111111111111111111", "positions_angstrom": [[2.609, 7.785, 8.32], [6.138, 2.705, 12.563], [5.663, 5.964, 8.537], [4.306, 8.141, 6.371], [8.296, 1.01, 6.208], [9.667, 6.412, 11.765], [9.512, 10.018, 12.296], [8.242, 5.737, 7.532], [5.286, 4.387, 8.47], [7.212, 3.793, 12.994], [10.488, 8.053, 6.485], [6.395, 3.799, 7.461], [10.112, 4.513, 10.05], [2.153, 3.563, 5.751], [5.035, 3.858, 9.967], [1.28, 9.826, 9.446], [0.485, 7.278, 12.084], [8.825, 5.439, 6.045], [1.251, 8.222, 9.187], [3.838, 4.085, 7.808], [4.065, 1.546, 9.433], [5.655, 7.392, 17.539], [0.274, 1.742, 6.041], [7.981, 9.483, 12.186], [5.786, 8.261, 11.387], [6.728, 1.001, 6.538], [0.624, 3.317, 6.286], [6.346, 10.423, 14.616], [7.91, 6.36, 9.824], [9.693, 0.128, 10.81], [6.477, 1.127, 8.166], [5.341, 0.56, 9.188], [8.093, 3.1, 14.191], [6.114, 0.214, 10.552], [3.487, 2.614, 11.817], [6.797, 8.0, 7.555], [0.801, 3.553, 9.444], [1.538, 8.068, 5.967], [9.853, 0.628, 8.236], [2.889, 5.972, 6.296], [6.051, 10.086, 6.114], [6.123, 8.83, 16.945], [0.695, 2.001, 9.906], [4.785, 4.361, 5.392], [5.743, 10.351, 13.086], [2.345, 3.84, 9.869], [3.682, 2.943, 10.293], [0.158, 0.522, 9.615], [9.567, 6.902, 5.747], [6.547, 5.026, 13.878], [6.428, 9.677, 11.758], [8.912, 5.394, 10.763], [9.976, 4.324, 5.716], [4.895, 9.647, 8.436], [7.15, 6.618, 8.349], [6.222, 2.207, 5.554], [5.787, 9.075, 15.398], [1.297, 7.422, 10.613], [7.487, 4.775, 5.282], [0.604, 3.731, 7.84], [3.409, 4.463, 6.274], [5.507, 8.925, 7.117], [6.265, 3.812, 5.84], [1.407, 6.898, 15.036], [1.295, 6.643, 13.349], [0.049, 7.833, 8.137], [8.016, 4.4, 11.683], [2.859, 7.511, 6.736], [0.47, 2.447, 14.979], [9.984, 9.557, 6.136], [10.002, 0.528, 13.443], [9.77, 0.587, 6.629], [8.839, 3.671, 21.704], [1.846, 8.922, 21.711], [7.089, 10.335, 22.189], [3.589, 1.276, 23.718], [5.576, 4.751, 17.763], [3.658, 0.902, 18.192], [1.85, 3.665, 19.631], [5.341, 2.423, 23.292], [3.793, 7.509, 19.568], [6.906, 2.287, 19.741], [3.594, 8.967, 23.669], [10.463, 5.776, 17.983], [2.478, 1.551, 16.747], [1.842, 6.2, 21.901], [7.092, 6.526, 23.713], [7.024, 7.595, 19.829], [7.091, 5.085, 22.188], [1.842, 3.672, 21.706], [1.847, 4.504, 17.735], [5.344, 3.669, 21.705], [3.59, 10.335, 22.192], [3.544, 2.331, 19.551], [8.841, 8.92, 21.707], [4.427, 1.95, 13.446], [0.092, 6.526, 23.715], [5.34, 0.948, 21.903], [7.091, 1.277, 23.714], [2.79, 6.158, 15.581], [2.056, 8.611, 19.608], [0.31, 4.983, 19.905], [8.84, 2.423, 23.289], [3.592, 3.718, 23.663], [8.627, 4.987, 17.58], [1.843, 7.671, 23.293], [1.841, 0.95, 21.903], [0.09, 1.278, 23.716], [3.593, 6.524, 23.714], [2.102, 9.907, 18.085], [9.202, 7.267, 18.574], [3.617, 4.846, 19.93], [0.091, 10.337, 22.192], [3.591, 5.085, 22.187], [8.64, 8.935, 19.562], [8.964, 0.342, 18.795], [5.364, 3.505, 19.514], [7.223, 6.007, 18.483], [6.826, 4.948, 20.05], [0.782, 2.121, 19.103], [5.32, 2.091, 17.74], [5.342, 7.672, 23.289], [1.841, 2.423, 23.291], [0.09, 8.968, 23.667], [5.354, 8.708, 19.705], [3.682, 10.078, 20.044], [7.903, 2.041, 16.754], [8.841, 0.947, 21.901], [0.358, 0.493, 18.22], [5.339, 8.92, 21.704], [7.117, 1.023, 18.338], [6.928, 10.114, 20.044], [5.342, 6.197, 21.899], [4.092, 3.367, 14.855], [7.089, 8.968, 23.664], [10.238, 0.331, 16.359], [7.091, 3.719, 23.665], [7.912, 10.467, 14.789], [0.088, 3.719, 23.662], [0.091, 5.087, 22.188], [8.842, 7.672, 23.292], [8.842, 6.199, 21.901], [0.188, 9.542, 19.894], [9.129, 1.622, 15.1], [4.233, 7.614, 10.039], [2.077, 3.518, 15.763], [9.572, 8.552, 16.245], [5.657, 1.286, 15.121], [0.268, 6.108, 15.914], [1.286, 8.483, 15.262], [1.423, 0.15, 14.832], [1.524, 7.138, 18.382], [3.111, 0.578, 13.763], [3.522, 6.095, 17.919], [0.035, 8.766, 12.485], [6.208, 3.292, 15.985], [4.527, 5.738, 14.399], [6.307, 6.669, 12.593], [5.265, 9.933, 17.897], [7.609, 9.176, 17.448]]}, "structure_after_r2SCAN": {"cell_angstrom": [10.5, 10.5, 29.0], "elements": "O O O O O O Si O Si Si Si O O O O O Si Si Si O O O O O O Si Si Si O O O Si O O O O Si O O O O Si O O O O Si Si O O Si Si O O Si O O O O O Si Si Si Si O O O Si O O O Si O O Hf O O Hf Hf Hf O O O Hf O O O O Hf O O O Hf O O Hf O O O O Hf O Hf O O Hf O O O O O O Hf Hf Hf O Hf Hf O O O Hf Hf O Hf O O O Hf O Hf O O O O O O O O Hf Hf O O Hf Ag Dy Ag O O O Dy O O Dy O Dy Ag Ag O O", "tags": "0100011001001011101011011001110111101000011011110111000011000001101010102222111211211221221221212221112212222111221111111222111212112121212222111111111111111111", "positions_angstrom": [[2.609, 7.785, 8.32], [6.013, 2.759, 12.477], [5.663, 5.964, 8.537], [4.306, 8.141, 6.371], [8.296, 1.01, 6.208], [9.648, 6.392, 11.74], [9.462, 10.037, 12.254], [8.242, 5.737, 7.532], [5.286, 4.387, 8.47], [7.094, 3.828, 12.93], [10.488, 8.053, 6.485], [6.395, 3.799, 7.461], [10.074, 4.486, 10.038], [2.153, 3.563, 5.751], [5.02, 3.849, 9.957], [1.287, 9.833, 9.428], [0.444, 7.291, 12.041], [8.825, 5.439, 6.045], [1.25, 8.233, 9.175], [3.838, 4.085, 7.808], [4.023, 1.57, 9.338], [5.439, 7.422, 17.385], [0.274, 1.742, 6.041], [7.928, 9.529, 12.106], [5.787, 8.283, 11.278], [6.728, 1.001, 6.538], [0.624, 3.317, 6.286], [6.224, 10.449, 14.524], [7.909, 6.38, 9.813], [9.688, 0.163, 10.783], [6.477, 1.127, 8.166], [5.305, 0.583, 9.153], [7.952, 3.128, 14.126], [6.063, 0.278, 10.523], [3.377, 2.587, 11.727], [6.797, 8.0, 7.555], [0.79, 3.563, 9.442], [1.538, 8.068, 5.967], [9.853, 0.628, 8.236], [2.889, 5.972, 6.296], [6.051, 10.086, 6.114], [5.906, 8.865, 16.816], [0.746, 2.002, 9.88], [4.785, 4.361, 5.392], [5.645, 10.373, 12.989], [2.328, 3.906, 9.832], [3.641, 2.954, 10.229], [0.174, 0.534, 9.605], [9.567, 6.902, 5.747], [6.436, 5.068, 13.808], [6.378, 9.711, 11.691], [8.882, 5.384, 10.747], [9.976, 4.324, 5.716], [4.895, 9.647, 8.436], [7.15, 6.618, 8.349], [6.222, 2.207, 5.554], [5.618, 9.104, 15.26], [1.277, 7.424, 10.586], [7.487, 4.775, 5.282], [0.604, 3.731, 7.84], [3.409, 4.463, 6.274], [5.507, 8.925, 7.117], [6.265, 3.812, 5.84], [1.306, 6.948, 14.96], [1.278, 6.669, 13.281], [0.049, 7.833, 8.137], [7.946, 4.413, 11.638], [2.859, 7.511, 6.736], [0.303, 2.494, 14.912], [9.984, 9.557, 6.136], [9.933, 0.537, 13.409], [9.77, 0.587, 6.629], [8.615, 3.717, 21.547], [1.622, 8.968, 21.554], [6.866, 10.382, 22.032], [3.366, 1.322, 23.561], [5.388, 4.79, 17.61], [3.459, 0.953, 18.051], [1.644, 3.711, 19.485], [5.117, 2.469, 23.135], [3.578, 7.558, 19.426], [6.692, 2.326, 19.625], [3.371, 9.013, 23.512], [10.263, 5.818, 17.838], [2.356, 1.598, 16.546], [1.618, 6.246, 21.744], [6.868, 6.573, 23.556], [6.811, 7.624, 19.681], [6.867, 5.132, 22.031], [1.618, 3.718, 21.55], [1.649, 4.543, 17.59], [5.12, 3.715, 21.548], [3.367, 10.381, 22.036], [3.329, 2.382, 19.4], [8.617, 8.966, 21.55], [4.315, 1.965, 13.373], [-0.131, 6.572, 23.559], [5.116, 0.994, 21.747], [6.868, 1.323, 23.557], [2.664, 6.178, 15.513], [1.851, 8.66, 19.449], [0.097, 5.033, 19.744], [8.616, 2.47, 23.132], [3.369, 3.764, 23.506], [8.419, 5.028, 17.406], [1.62, 7.717, 23.136], [1.618, 0.996, 21.746], [-0.133, 1.324, 23.559], [3.369, 6.571, 23.557], [1.887, 9.976, 17.934], [9.001, 7.318, 18.399], [3.405, 4.895, 19.769], [-0.133, 10.383, 22.035], [3.368, 5.132, 22.03], [8.416, 8.956, 19.415], [8.738, 0.375, 18.703], [5.163, 3.544, 19.372], [7.013, 6.043, 18.324], [6.617, 4.99, 19.889], [0.576, 2.18, 18.918], [5.132, 2.139, 17.608], [5.118, 7.718, 23.132], [1.618, 2.469, 23.134], [-0.133, 9.014, 23.51], [5.142, 8.744, 19.566], [3.47, 10.127, 19.885], [7.742, 2.064, 16.652], [8.617, 0.993, 21.744], [0.121, 0.518, 18.139], [5.116, 8.966, 21.548], [6.905, 1.065, 18.224], [6.693, 10.152, 19.887], [5.118, 6.244, 21.742], [3.965, 3.406, 14.731], [6.865, 9.015, 23.507], [10.064, 0.344, 16.272], [6.868, 3.766, 23.508], [7.792, 10.465, 14.684], [-0.136, 3.765, 23.506], [-0.133, 5.133, 22.032], [8.618, 7.718, 23.135], [8.618, 6.245, 21.745], [-0.024, 9.555, 19.74], [8.995, 1.643, 15.026], [4.142, 7.624, 10.088], [1.936, 3.576, 15.629], [9.362, 8.56, 16.055], [5.544, 1.314, 15.028], [0.115, 6.175, 15.769], [1.224, 8.532, 15.166], [1.338, 0.207, 14.828], [1.32, 7.186, 18.23], [2.983, 0.611, 13.655], [3.334, 6.124, 17.808], [-0.046, 8.765, 12.42], [6.094, 3.352, 15.888], [4.374, 5.789, 14.268], [6.226, 6.721, 12.547], [5.027, 9.964, 17.733], [7.382, 9.225, 17.334]]}, "notes_on_the_results": {"known_limit": "Where our DFT code holds a lanthanide's 4f shell in the core, it uses pslibrary's PAW files with an added f projector. That projector was set by agreement with VASP, so a repeat in VASP isn't wholly independent. "}, "run_times": ["melt and quench of 2 cells with the learned potential PET-MAD, 64 runs (160 atoms): 2,062 to 4,887 s each on 4 vCPUs (AMD EPYC, Intel Xeon).", "r²SCAN relaxation in our DFT code, 120 runs (160 atoms): 135 to 909 s each on 16 vCPUs (AMD EPYC, Intel Xeon).", "HSE06 single point in our DFT code, 3 runs (160 atoms): 547 to 818 s each on 16 vCPUs (AMD EPYC)."]}